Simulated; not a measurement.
{"formula": "Ni2Ta9S6", "space_group": "P-62m", "property": "surface energy and work function", "of": {"face": "(1 0 -1 0)", "terminations": ["TaS2, with Ta at 1.75 Å beneath it as cut", "Ta, with TaS at 0.60 Å beneath it as cut"]}, "method": {"name": "r²SCAN on a slab", "program": "dft", "known_error": "In our r²SCAN tests, work functions were 0.2 eV too low on average and up to 0.7 (37 faces of 16 crystals), and five elements' mean surface energies within 21% of measurement; compounds' are untested."}, "notes": ["The slab has no spin, so any moment that Ni would take up at the face is left out.", "The surface stress is rough: in our test on one face of a metal, it went from 0.8 to 1.9 N/m with the mesh and the thickness.", "The cut breaks 14.6 Ta–Ta (3.07 to 3.50 Å), 8.7 Ta–S (2.39 to 2.52 Å) and 2.9 Ni–Ta (2.97 Å) bonds per nm², for the two new faces together.", "The slab's two sides differ, so its energy and stress are their means, and any pair of numbers is in the order of the terminations.", "The slab is bare and stoichiometric. A learned potential (PET-OMat) chose its cut and starting positions, from which r²SCAN relaxed it, with its middle held. A reconstruction may have been missed, and no other thickness was tried.", "The values leave out spin–orbit coupling."], "structure": {"cell": {"a": 10.145, "c": 3.387}, "sites": [["Ni", "2c", "1/3", "2/3", 0], ["Ta", "3f", 0.4538, 0, 0], ["Ta", "6k", 0.199, 0.737, 0.5], ["S", "3f", 0.7037, 0, 0], ["S", "3g", 0.2712, 0, 0.5]], "relaxed_in": "r²SCAN", "starting_structure": "a calculated one from the Materials Project", "slab": {"atoms": 34, "thickness_A": 17.6, "surface_cell": {"a": 3.39, "b": 10.14, "gamma": 90.0}}}, "values": {"mean_surface_energy_J_per_m2": 1.27, "work_function_eV": [4.73, 3.4], "mean_tensile_surface_stress_averaged_over_directions_N_per_m": -0.6, "outer_atoms_move_out_from_slab_middle_A": [{"Ta": -0.31, "S": {"least": 0.11, "greatest": 0.27}}, {"Ta": -0.29}]}, "ground_state": {"method": "r²SCAN", "program": "dft", "energy_above_hull_meV_per_atom": 0, "magnetic_order": "none"}, "notes_on_the_results": {"notes": ["Another cut of this face gives 1.24 J/m²."]}, "run_times": {"this_property": ["The learned potential PET-OMat, first guess at the structure, which DFT may not use (17 atoms): 7 s on 4 vCPUs (Intel Xeon).", "The learned potential PET-OMat, screening and relaxations of candidate slabs, 4 runs: from 54 s (at most 112 atoms, 1 face) to 2.9 min (at most 112 atoms, 8 faces) on 16 vCPUs, summing to 8.0 min.", "r²SCAN relaxation in a fixed cell, 2 runs (cell with vacuum, 6 steps): 55 s (34 atoms, 44 k-points) and 3.0 min (68 atoms, 22 k-points) on 16 vCPUs (AMD EPYC).", "r²SCAN single point (34 atoms, 96 k-points, cell with vacuum): 5 s on one H100 GPU.", "r²SCAN single point, 3 runs: from 64 s (17 atoms, 768 k-points) to 7.1 min (68 atoms, 48 k-points, cell with vacuum) on 16 vCPUs, summing to 10 min.", "r²SCAN single point, 2 runs (17 atoms): 2.7 min (832 k-points) and 6.5 min (960 k-points) on 4 vCPUs.", "r²SCAN relaxation in a fixed cell, 2 runs (cell with vacuum, 7 steps): 2.8 min (51 atoms, 33 k-points) and 6.2 min (68 atoms, 22 k-points) on 16 vCPUs (AMD EPYC).", "r²SCAN single point, 2 runs (cell with vacuum): 1.7 min (51 atoms, 64 k-points) and 2.9 min (68 atoms, 48 k-points) on 16 vCPUs (AMD EPYC).", "Together these used 10 vCPU-hours and 5 s of an H100.", "These runs were for 4 cuts of its faces together."]}}